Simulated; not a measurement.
{"formula": "RbVO(PO4)", "space_group": "P2_12_12_1", "property": "lattice thermal conductivity", "of": {"temperature_K": 300}, "method": {"name": "the phonons' Boltzmann equation with three-phonon, four-phonon and isotope scattering but none by spins, and wave-like tunnelling between branches, on forces from r²SCAN+U", "program": "The DFT code, and phono3py 4.13, with our own scripts for the force constants, the four-phonon rates and the isotopes' scattering", "known_error": "In our test of r²SCAN near 300 K on 44 crystals that are bonded in three dimensions, it lay typically 13% above single crystals' measured values and 50% above polycrystals', and one in ten was off by a factor of 2. None of those was a metal or a magnet, or held hydrogen. Our first tests had four-phonon rates from the quartic constants alone. With this record's method, on r²SCAN's or r²SCAN+rVV10's forces from the DFT code, 68 crystals' conductivities near 300 K lay a median of 12% above their measured values, and missed them by a factor of 1.3 on average. Most of those have no molecular ion."}, "notes": ["The conductivity is a mean over directions, for the perfect lattice as it is at 0 K, whether or not that survives to this temperature.", "The force constants were fitted to the forces in 70 randomly displaced supercells, with Born charges found by perturbation theory with PBEsol+U, on the crystal as relaxed in that, with a U of 2.4 eV on V.", "The forces are those of the ferromagnetic state that was calculated, at 0 K. Heat that the spins carry is left out, and so is their scattering of phonons. That scattering would lower the lattice's part, above all where the spins are disordered. In our test at 300 K, MnF₂, MnO and MnTe, and NiO and Fe₂O₃ with a U, came out at 0.7 to 1.4 times their measured conductivities, but Cr₂O₃ at 3.4 times.", "The strongest bonds set the cubic forces' share, which says little of a loosely held atom.", "The carriers' medians are weighted by the heat that each mode carries, and that of the free path needn't be the product of the other two. These medians follow whichever modes still carry the heat, so more scattering can raise them.", "Branches are counted from the lowest at each wavevector.", "The phonons' mesh has 175 wavevectors, and a listed mode's share of the heat is that of all its equivalent wavevectors together. The modes nearest Γ also stand for the longer waves that the mesh misses, so their shares, and those of the lowest frequencies, depend on the mesh.", "Tunnelling between branches is in the conductivity, and is left out of the shares of the heat and of the medians.", "The heat capacity and the diffusivity too are the vibrations' alone.", "Wavevectors q are in the reciprocal axes of the conventional cell.", "The remaining notes are on the crystal's structure and ground state.", "A real form can lie above another if it is made at high pressure or temperature. DFT can also misrank two forms, as r²SCAN puts rutile above anatase, and hcp Co above bcc.", "r²SCAN+U can choose the wrong magnetic order, or give one to a crystal that really has none.", "A U can give moments to a compound with one d electron that really has none, as it does the metal SrVO₃, and VO₂, whose ions really pair."], "caution": "The crystal's structure or ground state is in some doubt; see the notes after the results.", "structure": {"cell": {"a": 7.622, "b": 7.925, "c": 8.335}, "sites": [["Rb", "4a", 0.1204, 0.045, 0.2725], ["V", "4a", 0.1119, 0.4625, 0.621], ["P", "4a", 0.1249, 0.3197, 0.9036], ["O", "4a", 0.0203, 0.93, 0.6752], ["O", "4a", 0.0619, 0.1405, 0.9352], ["O", "4a", 0.0682, 0.3318, 0.4811], ["O", "4a", 0.1886, 0.3933, 0.0639], ["O", "4a", 0.232, 0.669, 0.272]], "relaxed_in": "r²SCAN+U (U = 1 eV on V)", "starting_structure": "a measured one from the Crystallography Open Database"}, "values": {"conductivity_W_per_m_K": 1.3, "conductivity_by_axis_W_per_m_K": {"a": 1.3, "b": 1.2, "c": 1.2}, "isotopically_pure_conductivity_W_per_m_K": 1.3, "conductivity_in_100_nm_grains_W_per_m_K": 1.1, "conductivity_by_axis_within_one_100_nm_grain_W_per_m_K": {"a": 1.1, "b": 1.1, "c": 1.1}, "frequency_below_which_heat_is_carried_in_100_nm_grains_cm-1": {"50%": 45, "90%": 324}, "percent_of_heat_by_the_lowest_three_branches_in_100_nm_grains": 64, "lattice_thermal_diffusivity_mm2_per_s": 0.7, "isochoric_heat_capacity_MJ_per_m3_K": 1.82, "heat_carriers": {"median_free_path_nm": null, "median_speed_km_per_s": 2.0, "median_lifetime_ps": null, "percent_of_heat_capacity_that_carries_half_the_heat": null}, "frequency_below_which_heat_is_carried_cm-1": {"50%": 42, "90%": 299}, "percent_of_heat_by_frequency_cm-1": {"0 to 50": 62, "50 to 100": 18, "100 to 150": 4, "150 to 200": 1, "200 to 250": 4, "250 to 300": 2, "300 to 350": 3, "350 to 400": 3, "over 400": 4}, "percent_of_heat_by_branch": {"1": 30, "2": 22, "3": 18, "4": 2, "5": 1, "6": 1, "7 to 96": 27}, "modes_that_carry_the_most_heat": [{"branch": 1, "at": "q = (1/7, 0, 0)", "equivalent_wavevectors": 2, "frequency_cm-1": 16, "speed_km_per_s": 2.5, "lifetime_ps": null, "percent_of_heat": null}, {"branch": 3, "at": "q = (1/7, 0, 1/5)", "equivalent_wavevectors": 4, "frequency_cm-1": 43, "speed_km_per_s": 3.9, "lifetime_ps": null, "percent_of_heat": null}, {"branch": 1, "at": "q = (0, 0, 1/5)", "equivalent_wavevectors": 2, "frequency_cm-1": 20, "speed_km_per_s": 2.4, "lifetime_ps": null, "percent_of_heat": null}, {"branch": 1, "at": "q = (1/7, 1/5, 1/5)", "equivalent_wavevectors": 8, "frequency_cm-1": 24, "speed_km_per_s": 2.0, "lifetime_ps": null, "percent_of_heat": null}, {"branch": 3, "at": "q = (1/7, 0, 0)", "equivalent_wavevectors": 2, "frequency_cm-1": 29, "speed_km_per_s": 4.4, "lifetime_ps": null, "percent_of_heat": null}, {"branch": 1, "at": "q = (0, 1/5, 0)", "equivalent_wavevectors": 2, "frequency_cm-1": 22, "speed_km_per_s": 2.4, "lifetime_ps": null, "percent_of_heat": null}, {"branch": 3, "at": "q = (0, 0, 1/5)", "equivalent_wavevectors": 2, "frequency_cm-1": 33, "speed_km_per_s": 3.9, "lifetime_ps": null, "percent_of_heat": null}, {"branch": 2, "at": "q = (1/7, 1/5, 1/5)", "equivalent_wavevectors": 8, "frequency_cm-1": 35, "speed_km_per_s": 2.6, "lifetime_ps": null, "percent_of_heat": null}], "heat_capacity_weighted_anharmonic_linewidth_percent_of_frequency": 2.2, "cubic_forces_at_classical_thermal_displacements_percent_of_harmonic": 14, "four_phonon_percent_of_heat_carrying_phonons_scattering": 7, "tunnelling_percent_of_conductivity": 18}, "ground_state": {"method": "r²SCAN+U", "program": "dft", "energy_above_hull_meV_per_atom": 22, "magnetic_order": "ferromagnetic", "kind_of_order_is_decided_in_this_method": false}, "notes_on_the_results": {"notes": ["The isotopes' scattering is by Tamura's formula, with each atom's density of modes from our own sum over 10,416 wavevectors, in place of phono3py's widths.", "The four-phonon rates are our own sum of the golden rule. Beside the quartic constants, their amplitude has the cubic ones in second order, which cancel much of the quartic term where stiff bonds swing.", "Resonances, which the three-phonon rates already count, are subtracted from the four-phonon ones, and a rate that then falls below zero is set to zero.", "In a piezoelectric crystal single modes' lifetimes are sensitive to the dynamical quadrupoles, which are left out. So the listed modes have no lifetimes or shares of the heat, and only the speed is given for the carriers.", "The conductivity would be 7% higher without four-phonon scattering, and unchanged in the relaxation-time approximation.", "Our own correction for the longest sound waves, which phono3py's mesh samples poorly, gives 13% of the conductivity.", "The grains' walls are taken to scatter every phonon. The conductivity in grains includes 0.24 W/(m K) of tunnelling, which was calculated again with the walls' scattering added to the modes' widths. The values by axis within one grain include tunnelling.", "Tunnelling isn't calculated again for the mean values without four-phonon scattering and with one isotope of each element, but is held at 0.23 W/(m K).", "By the fitted force constants, the lowest optical mode at Γ is 61 cm⁻¹, with 87% of its kinetic energy on Rb; and the lowest mode of the waves that double the cell, at q = (0, 1/2, 1/2), is 38 cm⁻¹, with 37% of its kinetic energy on O, 34% on Rb, 17% on V and 12% on P. Under 40 cm⁻¹ the fit can be off by tens of cm⁻¹, and can hide a weak instability. A mode can be low because its atoms are heavy, so these shares needn't show which atom is held most loosely.", "A separate calculation of its harmonic spectrum, by frozen waves, found no imaginary mode at its own wavevectors.", "The remaining notes are on the crystal's structure and ground state.", "The crystal lies 22 meV per atom above another structure of this formula, one built by analogy with a form of RbTiPO₅, in space group Pna2_1.", "The magnetic order is undecided, since the lowest states are too close to rank with confidence.", "The gap depends on the order: in r²SCAN+U and on the same k-points, another state, with opposed spins and no net moment, has a gap that is 0.08 eV wider."]}, "run_times": {"this_property": ["Drawing of randomly displaced supercells: 5 s on 4 vCPUs (AMD EPYC).", "r²SCAN+U single point, 74 runs (spin-polarised): from 21 s (96 atoms, 4 k-points) to 4.1 min (160 atoms, 4 k-points) on 16 vCPUs, summing to 1.7 h.", "PBEsol+U single point, 2 runs (32 atoms, 3×3×3 k-mesh, spin-polarised): 79 to 83 s each on 4 vCPUs (Intel Xeon).", "PBEsol+U single point (32 atoms, 96 k-points, spin-polarised): 63 s on 16 vCPUs (Intel Xeon).", "PBEsol+U search for the lowest filling of the orbitals (32 atoms, 8 k-points, spin-polarised, light settings): 60 s on 4 vCPUs (Intel Xeon).", "PBEsol+U relaxation (32 atoms, 3×3×3 k-mesh, spin-polarised, 6 steps): 38 s on 16 vCPUs (Intel Xeon).", "PBEsol+U single point with band energies, 2 runs (32 atoms, 96 k-points, spin-polarised): 60 s (bands at 11 k-points) and 72 s (bands at 57 k-points) on 16 vCPUs (Intel Xeon).", "PBEsol+U DFPT permittivity and Born charges with their ground state (32 atoms, 36 k-points, further k-points of its own for the field's response, spin-polarised): 2.4 min on 16 vCPUs (Intel Xeon).", "phono3py and our own script, phonon Boltzmann transport with three-phonon scattering and randomly sampled four-phonon processes, after a fit of force constants to given forces (32 atoms, 175 three-phonon q-points): 13 min on 16 vCPUs (AMD EPYC).", "Together these used 32 vCPU-hours."]}}